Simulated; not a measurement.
{"formula": "Ba2CaB6O12", "space_group": "R-3c", "property": "elastic stiffness", "method": {"name": "r²SCAN, from the stresses under strains of about 1% with the atoms relaxed, at 0 K", "program": "dft", "known_error": "In our tests of r²SCAN on semiconductors and insulators without moments, the bulk modulus was typically 6% from the measured one (167 crystals), and the shear modulus 4%, mostly too high (57)."}, "notes": ["The constants are the independent ones, in Voigt's notation, with x along a and y in the plane of a and b.", "The first three moduli are a polycrystal's, as Hill's means of Reuss's and Voigt's bounds, and they give the sound speeds and the Debye temperature. The hydrostatic bulk modulus is a single crystal's, in the limit of zero pressure. The minimum conductivity is Cahill's estimate of what vibrations alone would carry in the same solid fully disordered, at high temperature, and isn't the crystal's.", "An elastically stable crystal can still have unstable vibrations.", "The remaining notes are on the crystal's structure and ground state.", "The gap in r²SCAN is typically 20 to 30% too narrow, by our tests."], "caution": "Some of these results are doubtful; see the notes after them.", "structure": {"cell": {"a": 7.153, "c": 35.59}, "sites": [["Ba", "12c", 0, 0, 0.1462], ["Ca", "6a", 0, 0, 0.25], ["B", "36f", 0.0457, 0.2184, 0.4582], ["O", "36f", 0.0024, 0.2507, 0.7937], ["O", "36f", 0.0437, 0.2107, 0.5428]], "relaxed_in": "r²SCAN", "starting_structure": "a calculated one from the Materials Cloud three-dimensional crystals database, as copied in the data set Massive Atomic Diversity"}, "values": {"bulk_modulus_GPa": 56.5, "shear_modulus_GPa": 21.3, "young_modulus_GPa": 56.6, "poisson_ratio": 0.33, "elastically_stable": true, "elastic_constants_GPa": {"C11": 156, "C12": 52.5, "C13": 26.8, "C33": 56.8, "C44": 6.4, "C14": 4.7}, "density_g_per_cm3": 3.61, "hydrostatic_bulk_modulus_GPa": 48.4, "bulk_modulus_bounds_GPa": [48.4, 64.5], "shear_modulus_bounds_GPa": [12.2, 30.4], "universal_anisotropy_index": 7.8, "bulk_over_shear_modulus": 2.66, "young_moduli_along_x_y_z_GPa": [126, 126, 49.9], "linear_compressibilities_along_x_y_z_per_TPa": [2.89, 2.89, 14.9], "longitudinal_sound_speed_km_per_s": 4.85, "transverse_sound_speed_km_per_s": 2.43, "mean_sound_speed_km_per_s": 2.72, "debye_temperature_K": 349, "minimum_lattice_thermal_conductivity_W_per_m_K": 1.0}, "ground_state": {"method": "r²SCAN", "program": "dft", "energy_above_hull_meV_per_atom": 0, "magnetic_order": "none"}, "notes_on_the_results": {"notes": ["The crystal is so anisotropic that its polycrystal's shear modulus, and what follows from that, is only a rough guide."]}, "run_times": {"this_property": ["r²SCAN relaxation in a fixed cell for the elastic constants, 5 runs (42 atoms, 32 k-points): from 14 s (4 steps) to 43 s (6 steps) on 16 vCPUs (AMD EPYC), summing to 2.5 min."]}}